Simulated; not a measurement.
{"formula": "LaYAu", "space_group": "P4/nmm", "property": "Mössbauer parameters", "of": {"nucleus": "197Au"}, "method": {"name": "r²SCAN", "program": "dft", "known_error": "Those of linear gold(I) were 11 to 38% too small, and those of square-planar gold(III) up to 1.9 mm/s off, most of all where the measured one is near zero."}, "notes": ["Spin–orbit coupling is left out, which can move the gradients at and beside Au. In our tests it moved some heavy elements' by next to nothing, and Bi's in Bi₂Se₃ by over half.", "The line was fitted to shifts from −1.47 to +2.45 mm/s, so one outside that range may be further off."], "structure": {"origin_choice": 2, "cell": {"a": 4.94, "c": 7.317}, "sites": [["La", "2c", 0.25, 0.25, 0.3846], ["Y", "2a", 0.75, 0.25, 0], ["Au", "2c", 0.25, 0.25, 0.7826]], "relaxed_in": "r²SCAN", "starting_structure": "a calculated one from the Alexandria database"}, "values": {"sites": {"Au": {"isomer_shift_mm_per_s": null, "quadrupole_splitting_mm_per_s": 1.44, "Vzz_1e21_V_per_m2": 13.6, "asymmetry": 0, "Vzz_axis": "along c (towards a neighbouring La)"}}}, "ground_state": {"method": "r²SCAN", "program": "dft", "energy_above_hull_meV_per_atom": 22, "magnetic_order": "none"}, "notes_on_the_results": {"notes": ["The parameters are for atoms at rest. Velocities are for the γ ray of 77.3 keV. The splitting has the sign of eQVzz, for the ground level's tabulated quadrupole moment Q of +547 mb (Stone, IAEA, INDC(NDS)-0833, 2021).", "At Au the isomer shift comes out as +6.86 mm/s.", "By Löwdin's projections in the DFT code, Au's d orbitals hold 9.50 electrons, and dxy + dx²−y² − (dxz + dyz)/2 − dz² is +0.02, with z along the axis of Vzz. These counts move charge from anions to cations, so they compare only between sites with like neighbours, and to about 0.03 electron. A positive imbalance makes Vzz more positive, but uneven p orbitals, which aren't counted, often outweigh it.", "The isomer shift is against a source in Pt, from the density at the nucleus by a straight line that is fitted to the measured shifts of 12 sites. It misses those by nearly a fifth of their range, so the shift isn't given as a value."]}, "run_times": {"this_property": ["r²SCAN single point with electric field gradients (6 atoms, 2,268 k-points): 94 s on 4 vCPUs (Intel Xeon).", "r²SCAN single point with electric field gradients on a coarser k-mesh as a check (6 atoms, 972 k-points): 22 s on 4 vCPUs (Intel Xeon).", "r²SCAN single point (6 atoms, 490 k-points): 18 s on 4 vCPUs (AMD EPYC).", "Together these used 8.9 vCPU-minutes."]}}